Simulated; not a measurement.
{"formula": "CsMoO2(NO3)3", "space_group": "C2", "property": "spin–orbit splittings at the band edges", "method": {"name": "r²SCAN with spin–orbit coupling", "program": "dft", "known_error": "In our tests on 11 semiconductors with no atom heavier than tellurium, r²SCAN's split-off energies were typically 5% under the measured ones (in Carrier and Wei, arXiv:cond-mat/0403409), while its gaps are usually too narrow, and its spin splittings have had only one test against measurement (Sakano et al., arXiv:1205.3005)."}, "notes": ["The bands, and so the gap, were made self-consistent with spin–orbit coupling, with no atom moved.", "Coordinates of k are in the reciprocal axes of the conventional cell.", "The remaining notes are on the crystal's structure and ground state.", "In a wide-gap oxide of Ti, V, Nb, Ta, Mo or W, the gap in r²SCAN is typically 0 to 15% below the measured edge of absorption, by our tests."], "structure": {"cell": {"a": 13.052, "b": 8.397, "c": 10.012, "beta": 114.56}, "sites": [["Cs", "2a", 0, 0, 0], ["Cs", "2b", 0, 0.3918, 0.5], ["Mo", "4c", 0.1951, 0.8877, 0.7113], ["N", "4c", 0.1243, 0.5866, 0.2161], ["N", "4c", 0.1535, 0.0261, 0.4169], ["N", "4c", 0.1765, 0.3521, 0.958], ["O", "4c", 0.0386, 0.6616, 0.1844], ["O", "4c", 0.0938, 0.2954, 0.8605], ["O", "4c", 0.0919, 0.9415, 0.7615], ["O", "4c", 0.115, 0.1327, 0.3281], ["O", "4c", 0.1363, 0.0444, 0.5402], ["O", "4c", 0.1458, 0.4621, 0.2998], ["O", "4c", 0.1543, 0.7141, 0.6192], ["O", "4c", 0.1939, 0.2998, 0.0955], ["O", "4c", 0.1997, 0.6189, 0.1718], ["O", "4c", 0.2029, 0.9084, 0.4047], ["O", "4c", 0.2422, 0.4457, 0.9457]], "relaxed_in": "r²SCAN", "starting_structure": "a calculated one from the Materials Project"}, "values": {"r²SCAN_gap_without_the_coupling_eV": 3.07, "r²SCAN_gap_with_the_coupling_eV": 3.06, "valence_top_at": "zone-boundary point k = (1, 0, −0.5)", "conduction_bottom_at": "zone-boundary point k = (1, 0, −0.5)", "valence_spin_splitting_meV": 2, "valence_spin_splitting_coefficient_α_eV_Å": "under 0.05", "conduction_spin_splitting_meV": 0, "conduction_spin_splitting_coefficient_α_eV_Å": "under 0.05"}, "ground_state": {"method": "r²SCAN", "program": "dft", "energy_above_hull_meV_per_atom": 0, "magnetic_order": "none"}, "notes_on_the_results": {"notes": ["Without the coupling, neither edge is a threefold level that lies clear of the other bands, so no split-off energy is given.", "Spins at the valence edge: the band's two branches lie 1.9 meV apart. The edge lies 0.166 Å⁻¹ from the zone-boundary point k = (1, 0, −0.5), where time reversal makes them meet, and under 1 meV higher than the band there. Near that point they have no splitting that is linear in k, or one with a coefficient under 0.05 eV Å. The fit gives about 0.012, which is too small to be resolved here.", "Spins at the conduction edge: the band's two branches lie within 1 meV of each other. Near the zone-boundary point k = (1, 0, −0.5) they have no splitting that is linear in k, or one with a coefficient under 0.05 eV Å. The fit gives about 0.014, which is too small to be resolved here."]}, "run_times": {"this_property": ["r²SCAN+SOC single point with band energies (32 atoms, 18 k-points, with a search for the band edges over many further k-points): 79 s on 16 vCPUs (AMD EPYC)."]}}